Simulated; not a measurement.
{"formula": "NbSe2", "space_group": "P6_3/mmc", "property": "surface energy and work function", "of": {"face": "(0 0 0 1)", "termination": "Se, with Nb at 1.67 Å beneath it as cut"}, "method": {"name": "r²SCAN+rVV10 on a slab", "program": "dft", "known_error": "In our r²SCAN tests on four faces of Fe and Ni, work functions were 0.25 to 1.0 eV too low, and Fe's mean surface energy matched measurement; other magnets' are untested."}, "notes": ["The slab was started in the crystal's magnetic order, and no other was tried at the face.", "The surface stress is rough: in our test on one face of a metal, it went from 0.8 to 1.9 N/m with the mesh and the thickness.", "Layers, chains or molecules can stay where the learned potential left them, with forces under the limit, so the outer atoms' moves are unsure.", "The moments are sizes, for each element's outermost atoms, however deep those lie. Each is within a sphere whose radius is about 0.4 of its atom's shortest bond, so a change in that bond at the face changes the value by that alone.", "The cut breaks no bond between nearest neighbours.", "The slab is bare and stoichiometric. A learned potential (PET-OMat) chose its cut and starting positions, from which r²SCAN+rVV10 relaxed it. A reconstruction may have been missed, and no other thickness was tried.", "The remaining notes are on the crystal's structure and ground state.", "r²SCAN+rVV10 can give a metal moments that are too large, or that the real one lacks, and can choose the wrong order."], "caution": "The crystal's structure or ground state is in some doubt; see the notes after the results.", "structure": {"cell": {"a": 3.472, "c": 12.994}, "sites": [["Nb", "2c", "1/3", "2/3", 0.25], ["Se", "4f", "1/3", "2/3", 0.6216]], "relaxed_in": "r²SCAN+rVV10", "starting_structure": "a calculated one from the Materials Project", "slab": {"atoms": 6, "thickness_A": 13.0, "surface_cell": {"a": 3.47, "b": 3.47, "gamma": 120.0}}}, "values": {"surface_energy_J_per_m2": 0.19, "cleavage_energy_meV_per_A2": 23.1, "work_function_eV": 5.63, "tensile_surface_stress_averaged_over_directions_N_per_m": 0.0, "outer_atoms_move_out_from_slab_middle_A": {"Se": 0.01}, "moment_within_spheres_of_topmost_atoms_μB": {"Nb": 0.56}, "their_moment_within_spheres_in_the_crystal_μB": {"Nb": 0.54}}, "measured": ["Measured on NbSe2 (P63/mmc): work function 5.9 eV."], "ground_state": {"method": "r²SCAN+rVV10", "program": "dft", "energy_above_hull_meV_per_atom": 0, "magnetic_order": "ferromagnetic", "kind_of_order_is_decided_in_this_method": false}, "notes_on_the_results": {"notes": ["The remaining notes are on the crystal's structure and ground state.", "The magnetic order is undecided, since the lowest states are too close to rank with confidence."]}, "run_times": {"this_property": ["The learned potential PET-OMat, first guess at the structure, which DFT may not use (6 atoms): 8 s on 4 vCPUs (AMD EPYC).", "The learned potential PET-OMat, screening and relaxations of candidate slabs (at most 96 atoms, 14 faces): 2.6 min on 16 vCPUs (AMD EPYC).", "r²SCAN+rVV10 relaxation in a fixed cell (6 atoms, 121 k-points, spin-polarised, cell with vacuum, 4 steps): 6 s on 16 vCPUs (AMD EPYC).", "r²SCAN+rVV10 single point (6 atoms, 256 k-points, spin-polarised, cell with vacuum): 10 s on 4 vCPUs (AMD EPYC 9R45).", "r²SCAN+rVV10 single point (6 atoms, 1,280 k-points, spin-polarised): 6 s on 16 vCPUs (AMD EPYC).", "Together these used 46 vCPU-minutes."]}}